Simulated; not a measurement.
{"material": "amorphous Al₄₀Ta₃₇Zr₁₈Si₅ oxide", "nominal_atomic_percent": {"Al": 13.4, "O": 66.5, "Si": 1.68, "Ta": 12.4, "Zr": 6.03}, "how_its_cells_were_made": "The learned potential PET-MAD-S 1.6 cooled 6 melts of about 100 atoms (starting temperature 4000 to 4500 K) at 87 to 98 K/ps, with its pressure corrected to DFT's, to 45% of their starting temperature, and then to 300 K in a few ps. VASP, in r²SCAN+rVV10 without spin, then relaxed each glass's atoms and volume at 0 K. Springs kept the hot anions from pairing. So fast a quench leaves more disorder than a real glass has, and the composition may really crystallise or unmix.", "cells": 6, "density": {"method": "The volume that VASP's r²SCAN+rVV10 gave after the learned potential's quench.", "known_error": "It was 4% from the measured density (root mean square) in 45 oxide glasses and dense films.", "g_per_cm3": 5.67}, "thermal_conductivity": {"method": "Calculated by the harmonic theory of Allen and Feldman, in r²SCAN+rVV10 without spin, by our plane-wave PAW DFT code. That relaxed each cell's atoms again at its volume, to 0.003 eV/Å, and found its force constants by perturbation theory, at 500 eV and Γ. They were interpolated to 4×4×4 wavevectors, with the long-ranged forces of the Born charges. A mode's diffusivity sums its couplings to the others by the heat flux, and we gave that sum's delta function a Gaussian's standard deviation of 1.2 to 1.3 meV, which is four spacings of the lower half of the modes. The modes have Bose–Einstein statistics, and the structure is frozen at every temperature. Anharmonicity, the long free paths of sound waves, any electrons' heat and a film's interfaces are left out.", "known_error": "It usually reads low, and it failed its check on films. For about 55 bulk oxide glasses at room temperature, it gave a median 0.8 of the measured value, and 0.65 to 1.1 for eight in ten. About a quarter of those were measured as diffusivities, which we multiplied by our own heat capacities. For 19 oxide and nitride films the median was 0.8 too, but that range was 0.5 to 1.6, and it predicted the changes between one laboratory's films no better than assuming none. In–Zn and In–Ga–Zn oxides read 0.45 to 0.75, and no oxide of Hf or Zr could be checked. Other temperatures are nearly unchecked, and the cold values can be much lower still, as Si₃N₄'s was at 100 K.", "numerical_tests": "In tests on three to fourteen oxide cells each, other k-points, a higher cutoff or HSE06 moved the value at 300 K by under 2%. Twice the atoms moved Al₂O₃'s by 2%, and SiO₂'s by −1 ± 8%. VASP's force constants, with our own sum, agreed within 3% in two cells.", "at_300_k_w_per_m_k": 0.816, "its_standard_error_over_the_cells": 0.02, "by_cell_at_300_k_w_per_m_k": {"1": 0.893, "2": 0.826, "3": 0.837, "4": 0.821, "5": 0.763, "6": 0.757}, "thermal_diffusivity_at_300_k_mm2_per_s": 0.352, "by_temperature_w_per_m_k": {"100 K": 0.377, "150 K": 0.537, "200 K": 0.658, "250 K": 0.749, "300 K": 0.816, "400 K": 0.905, "500 K": 0.957, "600 K": 0.99}}, "minimum_thermal_conductivity": {"method": "Cahill and Pohl's formula, for comparison, with the speeds of sound from Voigt's averages of VASP's r²SCAN+rVV10 elastic constants. For those a learned potential proposed how the ions follow a strain.", "known_error": "For about 75 oxides and nitrides, the value at 300 K was a median 1.0 times the measured one, and 0.7 to 1.6 for eight in ten. Such cells' Young's moduli average about a fifth under the measured ones, so the speeds are probably a tenth low.", "longitudinal_and_transverse_speeds_km_per_s": [5.17, 2.81], "at_300_k_w_per_m_k": 0.99, "at_high_temperature_w_per_m_k": 1.1}, "thermodynamics": {"method": "Our harmonic sums over the same r²SCAN+rVV10 modes of our DFT code, at constant volume.", "known_error": "They weren't checked against measurements. They leave out anharmonicity, expansion, the glass transition and the configurational entropy.", "heat_capacity_j_per_g_k": {"100 K": 0.154, "150 K": 0.24, "200 K": 0.311, "250 K": 0.366, "300 K": 0.409, "400 K": 0.467, "500 K": 0.502, "600 K": 0.524}, "vibrational_entropy_at_300_k_j_per_k_and_mole_of_atoms": 17.2, "zero_point_energy_mev_per_atom": 79.6}, "vibrations": {"method": "Our sums over the same harmonic r²SCAN+rVV10 modes and Allen–Feldman diffusivities of our DFT code, with the cells pooled. A participation ratio is 1 where all atoms share a mode's energy equally.", "known_error": "They weren't checked against measurements. In four cells of various glasses, VASP's wavenumbers agreed within about 5 cm⁻¹ (root mean square). So small a cell describes the lowest band poorly, and overstates a localised mode's participation ratio.", "columns": ["per cent of the modes", "their mean diffusivity in mm²/s", "per cent of the conductivity at 300 K", "their mean participation ratio at Γ", "per cent of the infrared intensity at Γ, by the Born charges of every cell"], "by_wavenumber_per_cm": {"0 to 100": [7.2, 0.604, 17.4, 0.21, 0.5], "100 to 200": [14.8, 0.403, 23.2, 0.33, 3.4], "200 to 300": [15.8, 0.359, 20.4, 0.42, 9.1], "300 to 400": [14.2, 0.315, 14.4, 0.4, 13.4], "400 to 500": [11.9, 0.267, 8.9, 0.34, 13.8], "500 to 600": [10.7, 0.251, 6.3, 0.29, 18.9], "600 to 700": [8.4, 0.256, 4.1, 0.24, 14.3], "700 to 800": [6.5, 0.274, 2.7, 0.22, 12.5], "800 to 900": [5.5, 0.266, 1.8, 0.18, 6.9], "900 to 1000": [3.5, 0.18, 0.6, 0.09, 4.7], "1000 to 1100": [1.6, 0.118, 0.1, 0.04, 2.4], "1100 to 1200": [0.1, 0.041, 0.0, 0.02, 0.2]}}, "dielectric_response": {"method": "Perturbation theory in r²SCAN+rVV10 by our DFT code, on a shifted 2×2×2 mesh, with the ions' part from the harmonic modes at Γ. One soft mode can dominate that part in a cell, so these are medians over every cell.", "known_error": "These weren't themselves checked against measurements. In 356 oxide cells both constants were a median 2% above those of a method in VASP, whose static constant erred by about 25% against measured oxides. That one was 1.6 to 1.8 times too high for five of nine films with much La or Zr, and only 0.4 to 0.6 of the four highest measured constants, those of Nb₂O₅, SrTa₂O₆, LaLuO₃ and a bismuth borate.", "electronic_dielectric_constant": 3.73, "static_dielectric_constant": 13.5, "mean_born_charges_e": {"Al": 3.08, "O": -2.2, "Si": 3.63, "Ta": 5.54, "Zr": 5.0}}, "run_times": ["r²SCAN+rVV10 relaxation, perturbation theory with a field and Allen–Feldman sums in our DFT code, 6 runs (99 to 102 atoms): 488 to 541 s each on 16 vCPUs (AMD EPYC)."]}